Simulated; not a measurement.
{"formula": "SrCa2PbSe4", "space_group": "P2/m", "property": "effective masses", "method": {"name": "r²SCAN+rVV10 without spin–orbit coupling or phonons, as the bare bands' conductivity masses, averaged over each edge's carriers at 300 K", "program": "The DFT code and BoltzTraP2 26.3.1", "known_error": "Without spin–orbit coupling, masses in compounds of Tl, Pb, Bi, Po or At can be far off, and in our tests on two lead chalcogenides were about four times the measured ones or more."}, "notes": ["A carrier's mass is the harmonic mean over directions.", "The distance to the next band is the least at one k-point, among the states within 0.1 eV of the edge.", "Spin–orbit coupling on its heavy atoms can change the masses markedly.", "Coordinates of k are in the reciprocal axes of the conventional cell.", "The remaining notes are on the crystal's structure and ground state.", "The gap in r²SCAN+rVV10 is typically 20 to 30% too narrow, by our tests.", "With spin–orbit coupling a gap in r²SCAN+rVV10 is usually too narrow, so it needn't be nearer the real one than the gap without."], "values": {"electron_mass_mₑ": 0.41, "electron_masses_by_direction_mₑ": {"along b": 0.28, "at 8° from the normal to the ab plane": 0.39, "at 8° from a": 0.87}, "electron_density_of_states_mass_mₑ": 0.76, "effective_density_of_conduction_states_at_300_K_per_cm3": 1.7e+19, "conduction_bottom_at": "zone-boundary point k = (0.5, 0, 0)", "distance_to_the_next_conduction_band_eV": 0.04, "hole_mass_mₑ": 0.89, "hole_masses_by_direction_mₑ": {"at 9° from [101]": 0.47, "along b": 0.94, "at 9° from [10−1]": 5.8}, "hole_density_of_states_mass_mₑ": 1.2, "effective_density_of_valence_states_at_300_K_per_cm3": 3.5e+19, "valence_top_at": "zone-boundary point k = (0, 0, 0.5)", "distance_to_the_next_valence_band_eV": 0.51}, "structure": {"cell": {"a": 7.403, "b": 4.276, "c": 7.451, "beta": 109.37}, "sites": [["Sr", "1a", 0, 0, 0], ["Ca", "1f", 0, 0.5, 0.5], ["Ca", "1g", 0.5, 0, 0.5], ["Pb", "1e", 0.5, 0.5, 0], ["Se", "2m", 0.2457, 0, 0.7363], ["Se", "2n", 0.2547, 0.5, 0.2634]], "relaxed_in": "r²SCAN+rVV10", "starting_structure": "a calculated one from the Alexandria database"}, "ground_state": {"method": "r²SCAN+rVV10", "program": "dft", "energy_above_hull_meV_per_atom": 19, "magnetic_order": "none"}, "run_times": {"this_property": ["r²SCAN+rVV10 single point with band energies, 5 runs (8 atoms, 48 k-points): from 11 s (bands at 72 k-points) to 18 s (bands at 267 k-points) on 16 vCPUs (Intel Xeon), summing to 69 s.", "r²SCAN+rVV10 single point with band energies (8 atoms, 48 k-points, bands at 28 k-points): 13 s on 4 vCPUs (Intel Xeon).", "BoltzTraP2, band interpolation and Boltzmann transport (8 atoms, 6 bands, 588 irreducible k-points): 32 s on 4 vCPUs (Intel Xeon).", "Together these used 21 vCPU-minutes."]}}